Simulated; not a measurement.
{"formula": "SbClF3", "space_group": "Pm", "property": "relaxed structure and formation energy", "method": {"name": "r²SCAN+rVV10", "program": "dft", "known_error": "On crystals of molecules or chains in our tests, it missed measured formation enthalpies by 0.07 eV per atom and volumes by 3% on average; but in 131 F-rich crystals, r²SCAN+rVV10, mostly without a U, made every volume smaller than the measured one, by 6% on average. Its competing phases and elements may have used any of our builds. Put on one zero, their energies agreed within 0.13 meV per atom in nine of ten, but about one magnetic run in fifty ended in another state."}, "notes": ["DFT took every step of the relaxation. No distortion of lower symmetry was looked for, except any that an order of spins or orbitals brings, so the crystal may be unstable against one.", "The values with spin–orbit coupling rest on a further run, with no atom moved. All the others leave it out.", "The hull is built from a list of measured and predicted phases of these elements, in the same method. Most of those were relaxed by a learned potential and then loosely by DFT, which in a few left the potential's cell as it was.", "A label such as Sb1 counts that element's sites, in the structure's order.", "The formation energy is relative to rhombohedral Sb, Cl₂ molecules and F₂ molecules.", "Our list of phases has no other structure of this formula, so none was compared.", "The gap of a halide in r²SCAN+rVV10 is typically 25 to 35% too narrow, by our tests."], "caution": "Some of these results are doubtful; see the notes after them.", "structure": {"cell": {"a": 4.858, "b": 6.848, "c": 5.658, "beta": 98.77}, "sites": [["Sb", "1a", 0, 0, 0], ["Sb", "1b", 0.5151, 0.5, 0.0905], ["Cl", "1a", 0.2693, 0, 0.3668], ["Cl", "1b", 0.6822, 0.5, 0.5004], ["F", "1a", 0.7671, 0, 0.7061], ["F", "1b", 0.1438, 0.5, 0.172], ["F", "2c", 0.2167, 0.2014, 0.8821], ["F", "2c", 0.7522, 0.1938, 0.1048]], "relaxed_in": "r²SCAN+rVV10", "before_relaxation": {"source": "a calculated one from the Alexandria database", "space_group": "Pm", "cell": {"a": 5.343, "b": 6.811, "c": 5.864, "beta": 103.75}, "sites": [["Sb", "1a", 0, 0, 0], ["Sb", "1b", 0.4655, 0.5, 0.084], ["Cl", "1a", 0.2518, 0, 0.3774], ["Cl", "1b", 0.6978, 0.5, 0.4775], ["F", "1a", 0.8126, 0, 0.6829], ["F", "1b", 0.1545, 0.5, 0.1973], ["F", "2c", 0.2247, 0.2027, 0.9113], ["F", "2c", 0.7663, 0.2011, 0.0625]]}}, "values": {"formation_energy_eV_per_atom": -2.084, "energy_above_hull_meV_per_atom": 49, "cohesive_energy_eV_per_atom": 3.44, "band_gap_eV": 3.25, "gap_is_direct": false, "least_direct_gap_eV": 3.49, "density_g_per_cm3": 3.82, "volume_Å3_per_atom": 18.6, "magnetic_order": "none", "formation_energy_with_spin_orbit_eV_per_atom": -2.075, "band_gap_with_spin_orbit_eV": 3.25, "least_direct_gap_with_spin_orbit_eV": 3.47, "dimensions_of_bonding": 1, "is_polar": true, "nearest_neighbours_Å": {"Sb–F": 1.86, "Sb–Cl": 2.28}, "neighbours": {"Sb1": "5 F (1 at 1.86, 2 at 1.92 and 2 at 1.94 Å) and 1 Cl at 2.28 Å [SbF₅Cl octahedron, angles 86 to 93°]", "Sb2": "5 F (1 at 1.93, 2 at 2.39 and 2 at 2.67 Å) and 1 Cl at 2.34 Å [1 more F at 3.02 Å]", "Cl1 and Cl2": "1 Sb at 2.28 to 2.34 Å", "F1 and F2": "1 Sb at 1.86 to 1.93 Å", "F3": "2 Sb at 1.92 and 2.67 Å (133° apart)", "F4": "2 Sb at 1.94 and 2.39 Å (155° apart)"}, "lowest_mixture_of_other_formulas": [{"formula": "Sb2Cl5F4", "space_group": "C2/c", "share_of_atoms": 0.44, "formation_energy_eV_per_atom": -1.646, "structure_is_from": "the Materials Project"}, {"formula": "Sb2F7", "space_group": "P2_1/m", "share_of_atoms": 0.32, "formation_energy_eV_per_atom": -2.521, "structure_is_from": "the Materials Project"}, {"formula": "Sb11F43", "space_group": "P2_1/c", "share_of_atoms": 0.24, "formation_energy_eV_per_atom": -2.508, "structure_is_from": "the Materials Project"}], "energy_above_that_mixture_meV_per_atom": 49, "lower_form_from_a_second_start": {"space_group": "Pm", "cell": {"a": 4.84, "b": 7.036, "c": 5.704, "beta": 97.65}, "sites": [["Sb", "1a", 0, 0, 0], ["Sb", "1b", 0.6525, 0.5, 0.1038], ["Cl", "1a", 0.2562, 0, 0.3647], ["Cl", "1b", 0.6343, 0.5, 0.5106], ["F", "1a", 0.7433, 0, 0.7252], ["F", "1b", 0.0524, 0.5, 0.1486], ["F", "2c", 0.2, 0.1981, 0.8769], ["F", "2c", 0.7446, 0.1895, 0.1167]]}}, "notes_on_the_results": {"notes": ["Through its 1 Cl and 5 F, each Sb shares corners with 4 Sb (Sb–F–Sb 133 to 155°).", "The strongest bonds, judged by their lengths, form chains, and the shortest contact between those is Sb–F at 2.67 Å.", "Started from a learned potential's guess instead, DFT relaxes the crystal into another form, with space group Pm and 19.25 Å³ per atom, which is 17 meV per atom lower, and which the energy above the hull doesn't count.", "Neighbours in that form: Sb1 has 5 F (1 at 1.87, 2 at 1.89 and 2 at 1.99 Å) and 1 Cl at 2.28 Å [SbF₅Cl octahedron, angles 84 to 96°]. Sb2 has 3 F (1 at 1.92 and 2 at 2.23 Å) and 1 Cl at 2.33 Å [SbF₃Cl, all to one side, with angles of 79, 90, 92 and 157°]. Cl1 and Cl2 have 1 Sb at 2.28 to 2.33 Å. F1, F2 and F3 have 1 Sb at 1.87 to 1.92 Å. F4 has 2 Sb at 1.99 and 2.23 Å (141° apart). The shortest Sb–Sb distance is 3.98 Å.", "In that form the strongest bonds, judged by their lengths, form chains, and the shortest contact between those is F–F at 2.80 Å.", "The other values and the later notes are of the crystal, and not of that form.", "No moments survive from a start with parallel spins.", "The band gap is indirect, from the zone-boundary point k = (0, 0.5, 0.5) to the zone-boundary point k = (0, 0.5, 0). The least direct gap lies at a point near k = (0.14, 0.5, −0.38). Here k is in the reciprocal axes of the conventional cell."]}, "run_times": {"relaxation_and_ground_state": ["The learned potential PET-MAD, first guess at the structure, which DFT may not use (10 atoms): 27 s on 4 vCPUs (AMD EPYC).", "r²SCAN+rVV10 single point, 3 runs (10 atoms): from 13 s (36 k-points) to 32 s (48 k-points, spin-polarised) on 4 vCPUs (Intel Xeon), summing to 67 s.", "r²SCAN+rVV10 relaxation, 4 runs (10 atoms): from 6 s to 15 s (both of those: 224 k-points, 2 steps) on 16 vCPUs, summing to 47 s.", "r²SCAN+rVV10 relaxation, 2 runs (10 atoms, 36 k-points): 34 s (10 steps) and 36 s (8 steps) on 4 vCPUs (Intel Xeon).", "r²SCAN+rVV10 single point with band energies (10 atoms, 60 k-points, bands at 129 k-points): 6 s on 16 vCPUs (AMD EPYC).", "r²SCAN+rVV10 single point with band energies, 2 runs (10 atoms, 60 k-points): 20 s (bands at 11 k-points) and 30 s (bands at 32 k-points) on 4 vCPUs (Intel Xeon).", "r²SCAN+rVV10+SOC single point with band energies (10 atoms, 36 k-points, bands at 15 k-points): 13 s on 16 vCPUs (Intel Xeon).", "Together these used 32 vCPU-minutes."]}}